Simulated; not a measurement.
{"formula": "SrSn(PO4)2", "space_group": "C2/c", "property": "point defect", "of": {"defect": "O vacancy", "site": ["O", "8f", 0.0513, 0.2801, 0.1012]}, "method": {"name": "DD-RSH-CAM supercell at one k-point, with the atoms held where r²SCAN left them after a search in PBEsol, and corrected for its size", "program": "VASP 6.6.1, with our DFT code for the band gap and the permittivities, and pydefect 0.10.1 for the correction", "known_error": "Seven anion vacancies' levels were 0.2 eV from measured ones on average."}, "notes": ["VASP then ran DD-RSH-CAM on three of the defect's structures and on the perfect cell, with the atoms held. Those are the states that were stable in r²SCAN or might become so, and the hybrid hasn't tested any other charge. The valence-band top is the perfect cell's highest level, moved by r²SCAN's step from its k-point to the true top, and the gap of 8.4 eV is DD-RSH-CAM's by our DFT code. These values leave out spin–orbit coupling, which hardly changes the ground state's gap. DD-RSH-CAM's share of exact exchange falls from 100% at short range to 36% at long range, which is the inverse of the crystal's electronic permittivity, and is half way between at 0.3 Å.", "In our tests on nine oxides of Zn, Cd or main-group metals, DD-RSH-CAM's gap was always wider than the measured one, by 0.7 eV on average. So this gap may be too wide, and levels may lie nearer one edge or both than is given.", "The remaining notes are on the crystal's structure and ground state.", "The gap in r²SCAN is typically 20 to 30% too narrow, by our tests."], "caution": "Some of these results are doubtful; see the notes after them.", "structure": {"cell": {"a": 16.746, "b": 5.24, "c": 8.133, "beta": 115.98}, "sites": [["Sr", "4e", 0, 0.6796, 0.25], ["Sn", "4c", 0.25, 0.25, 0], ["P", "8f", 0.1416, 0.2383, 0.258], ["O", "8f", 0.0513, 0.2801, 0.1012], ["O", "8f", 0.1416, 0.0197, 0.8544], ["O", "8f", 0.1584, 0.459, 0.3983], ["O", "8f", 0.2209, 0.2297, 0.2127]], "relaxed_in": "r²SCAN", "starting_structure": "a measured one from the Crystallography Open Database"}, "values": {"host_band_gap_eV": 8.39, "stable_charges": [2, 0], "further_charges_may_be_stable": true, "transition_levels": [{"charges": "+2/0", "above_valence_band_eV": 4.89, "below_conduction_band_eV": 3.5}]}, "ground_state": {"method": "r²SCAN", "program": "our DFT code", "energy_above_hull_meV_per_atom": 0, "magnetic_order": "none"}, "notes_on_the_results": {"notes": ["Charges from +2 to 0 were calculated, in a supercell of 96 atoms whose images lie 9.7 Å apart. There, at one mean-value k-point, away from Γ, VASP relaxed eight defect structures with PBEsol, and then, with r²SCAN, the best at each charge that the defect held. A relaxation stops, often at its first step in the second functional, once it is predicted to gain under 4 meV more in the first or 8 meV in the second, and that gain is counted. One that runs out of steps may have up to 50 meV left. The size correction (after Kumagai and Oba) uses a static permittivity of 6.5 to 9.5 by axis. Of three sites it is on the one that is lowest at a charge of +2, by 0.64 and 2.14 eV in PBEsol. Its other charges were started only there, and on another site its levels may differ. Of the four sites that O has, only three were calculated.", "As the Fermi level rises through the gap, the defect's charge goes from +2 to 0. (+2/0) lies 4.89 eV above the valence-band top and 3.50 eV below the conduction-band bottom. It takes more than one electron at once (negative U), and there the charge +1 lies 0.67 eV higher. No negative state was found to be stable in the gap.", "Counting from the valence-band top, the study from r²SCAN's energies, in HSE06's gap of 5.8 eV, has (+2/0) at 2.89 eV. That puts (+2/0) 2.94 eV below HSE06's conduction-band bottom.", "At a charge of +2, its nearest P (at first 1.51 Å away) moves about 0.9 Å outwards. At a charge of 0, its nearest P (at first 1.51 Å away) moves about 0.15 Å inwards.", "At a charge of 0, DD-RSH-CAM leaves a force of 1.2 eV/Å, net of any in the perfect cell, on an atom, so that state might gain up to some tenths of an eV by relaxing.", "At a charge of 0 at least one starting structure didn't settle, or rearranged the whole cell, and is left out. No run was made at a negative charge, since the search stops where PBEsol shows no level of the defect's own for more electrons, so such a state isn't ruled out."]}, "run_times": {"this_property": ["Our DFT code, r²SCAN DFPT permittivity and Born charges with their ground state (24 atoms, 36 k-points, further k-points of its own for the field's response): 10 s on 16 vCPUs (AMD EPYC).", "Our DFT code, RPA@r²SCAN dielectric matrix at one q-point with its ground state (24 atoms, 3 k-points, 1,338 empty bands, 150 eV screening cutoff): 30 s on 16 vCPUs (AMD EPYC).", "Our DFT code, DD-RSH-CAM single point (24 atoms, 16 k-points): 55 s on 16 vCPUs (AMD EPYC).", "Our DFT code, r²SCAN single point (24 atoms, 36 k-points): 17 s on 4 vCPUs (AMD EPYC).", "Our DFT code, HSE06 single point (24 atoms, 16 k-points): 40 s on 16 vCPUs (AMD EPYC).", "Our DFT code, r²SCAN single point with band energies (24 atoms, 72 k-points, bands at 4 k-points): 8 s on 16 vCPUs (AMD EPYC).", "Our DFT code, r²SCAN DFPT Γ-point phonons, permittivity and Born charges with their ground state (24 atoms, 36 k-points, further k-points of its own for the field's response): 44 s on 16 vCPUs (AMD EPYC).", "pydefect, finite-size charge corrections, 10 runs: 2 to 3 s each on 4 vCPUs, summing to 29 s.", "Its runs, timed or not, include those on the perfect crystal, and the semilocal search for the defect's structures."]}}